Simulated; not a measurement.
{"material": "amorphous Zn₅₄Ge₂₆W₂₀ oxide", "nominal_atomic_percent": {"Ge": 9.77, "O": 62.41, "W": 7.52, "Zn": 20.3}, "how_its_cells_were_made": "The learned potential PET-MAD-S 1.6 cooled 6 melts of about 99 atoms (starting temperature 3000 to 4000 K) at 66 to 87 K/ps, with its pressure corrected to DFT's, to 45% of their starting temperature, and then to 300 K in a few ps. VASP, in r²SCAN+rVV10 without spin, then relaxed each glass's atoms and volume at 0 K. Springs kept the hot anions from pairing. So fast a quench leaves more disorder than a real glass has, and the composition may really crystallise or unmix.", "cells": 6, "density": {"method": "The volume that VASP's r²SCAN+rVV10 gave after the learned potential's quench.", "known_error": "It was 4% from the measured density (root mean square) in 45 oxide glasses and dense films.", "g_per_cm3": 5.53}, "thermal_conductivity": {"method": "Calculated by the harmonic theory of Allen and Feldman, in r²SCAN+rVV10 without spin, by our plane-wave PAW DFT code. That relaxed each cell's atoms again at its volume, to 0.003 eV/Å, and found its force constants by perturbation theory, at 500 eV and Γ. They were interpolated to 4×4×4 wavevectors, with the long-ranged forces of the Born charges. A mode's diffusivity sums its couplings to the others by the heat flux, and we gave that sum's delta function a Gaussian's standard deviation of 0.96 to 1 meV, which is four spacings of the lower half of the modes. The modes have Bose–Einstein statistics, and the structure is frozen at every temperature. Anharmonicity, the long free paths of sound waves, any electrons' heat and a film's interfaces are left out.", "known_error": "It usually reads low, and it failed its check on films. For about 55 bulk oxide glasses at room temperature, it gave a median 0.8 of the measured value, and 0.65 to 1.1 for eight in ten. About a quarter of those were measured as diffusivities, which we multiplied by our own heat capacities. For 19 oxide and nitride films the median was 0.8 too, but that range was 0.5 to 1.6, and it predicted the changes between one laboratory's films no better than assuming none. In–Zn and In–Ga–Zn oxides read 0.45 to 0.75, and no oxide of Hf or Zr could be checked. Other temperatures are nearly unchecked, and the cold values can be much lower still, as Si₃N₄'s was at 100 K.", "numerical_tests": "In tests on three to fourteen oxide cells each, other k-points, a higher cutoff or HSE06 moved the value at 300 K by under 2%. Twice the atoms moved Al₂O₃'s by 2%, and SiO₂'s by −1 ± 8%. VASP's force constants, with our own sum, agreed within 3% in two cells.", "at_300_k_w_per_m_k": 0.58, "its_standard_error_over_the_cells": 0.02, "by_cell_at_300_k_w_per_m_k": {"1": 0.622, "2": 0.604, "3": 0.568, "4": 0.633, "5": 0.545, "6": 0.509}, "thermal_diffusivity_at_300_k_mm2_per_s": 0.248, "by_temperature_w_per_m_k": {"100 K": 0.359, "150 K": 0.452, "200 K": 0.511, "250 K": 0.551, "300 K": 0.58, "400 K": 0.618, "500 K": 0.64, "600 K": 0.654}}, "minimum_thermal_conductivity": {"method": "Cahill and Pohl's formula, for comparison, with the speeds of sound from Voigt's averages of VASP's r²SCAN+rVV10 elastic constants. For those a learned potential proposed how the ions follow a strain.", "known_error": "For about 75 oxides and nitrides, the value at 300 K was a median 1.0 times the measured one, and 0.7 to 1.6 for eight in ten. Such cells' Young's moduli average about a fifth under the measured ones, so the speeds are probably a tenth low.", "longitudinal_and_transverse_speeds_km_per_s": [3.87, 2.04], "at_300_k_w_per_m_k": 0.74, "at_high_temperature_w_per_m_k": 0.79}, "thermodynamics": {"method": "Our harmonic sums over the same r²SCAN+rVV10 modes of our DFT code, at constant volume.", "known_error": "They weren't checked against measurements. They leave out anharmonicity, expansion, the glass transition and the configurational entropy.", "heat_capacity_j_per_g_k": {"100 K": 0.201, "150 K": 0.282, "200 K": 0.342, "250 K": 0.388, "300 K": 0.422, "400 K": 0.469, "500 K": 0.498, "600 K": 0.515}, "vibrational_entropy_at_300_k_j_per_k_and_mole_of_atoms": 22.0, "zero_point_energy_mev_per_atom": 69.2}, "vibrations": {"method": "Our sums over the same harmonic r²SCAN+rVV10 modes and Allen–Feldman diffusivities of our DFT code, with the cells pooled. A participation ratio is 1 where all atoms share a mode's energy equally.", "known_error": "They weren't checked against measurements. In four cells of various glasses, VASP's wavenumbers agreed within about 5 cm⁻¹ (root mean square). So small a cell describes the lowest band poorly, and overstates a localised mode's participation ratio.", "columns": ["per cent of the modes", "their mean diffusivity in mm²/s", "per cent of the conductivity at 300 K", "their mean participation ratio at Γ", "per cent of the infrared intensity at Γ, by the Born charges of every cell"], "by_wavenumber_per_cm": {"0 to 100": [13.2, 0.421, 29.6, 0.29, 1.0], "100 to 200": [20.4, 0.309, 32.6, 0.37, 5.6], "200 to 300": [16.3, 0.23, 18.0, 0.39, 9.1], "300 to 400": [12.7, 0.164, 9.0, 0.3, 10.1], "400 to 500": [9.3, 0.114, 4.0, 0.16, 10.5], "500 to 600": [7.1, 0.089, 2.0, 0.1, 10.3], "600 to 700": [3.4, 0.073, 0.6, 0.06, 10.7], "700 to 800": [7.3, 0.149, 2.1, 0.12, 24.8], "800 to 900": [6.9, 0.174, 1.9, 0.13, 14.2], "900 to 1000": [3.1, 0.069, 0.3, 0.07, 3.3], "1000 to 1100": [0.4, 0.008, 0.0, 0.03, 0.3]}}, "dielectric_response": {"method": "Perturbation theory in r²SCAN+rVV10 by our DFT code, on a shifted 2×2×2 mesh, with the ions' part from the harmonic modes at Γ. One soft mode can dominate that part in a cell, so these are medians over every cell.", "known_error": "These weren't themselves checked against measurements. In 356 oxide cells both constants were a median 2% above those of a method in VASP, whose static constant erred by about 25% against measured oxides. That one was 1.6 to 1.8 times too high for five of nine films with much La or Zr, and only 0.4 to 0.6 of the four highest measured constants, those of Nb₂O₅, SrTa₂O₆, LaLuO₃ and a bismuth borate.", "electronic_dielectric_constant": 3.55, "static_dielectric_constant": 11.2, "mean_born_charges_e": {"Ge": 3.36, "O": -1.86, "W": 4.93, "Zn": 2.23}}, "run_times": ["r²SCAN+rVV10 relaxation, perturbation theory with a field and Allen–Feldman sums in our DFT code, 6 runs (98 to 104 atoms): 385 to 679 s each on 16 vCPUs (AMD EPYC)."]}